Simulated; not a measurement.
{"formula": "Th", "space_group": "Fm-3m", "property": "orbital make-up of the electronic states", "method": {"name": "r²SCAN, with Löwdin's projections of the states", "program": "our DFT code", "known_error": "In our tests on 61 crystals, our DFT code and VASP agreed within 0.05 eV on a centre and 1 point on a share nine times in ten, but another choice of orbitals often changes a share by 10 to 60% of itself, and typically moves a centre by 0.1 eV, or by 0.3 for an early metal's d and 0.7 for a metal's p."}, "notes": ["Our DFT code projects the states on free atoms' orbitals, made orthogonal by Löwdin's method, and our own script averages over energy, so counts and shares are approximate.", "A shell's centre is the mean energy of the middle 80% of its filled states, over all its element's atoms, and its marks are the means around their 10% and 90% points. Its count includes its share of the bonds, so a formally empty shell has one too.", "Energies are from the Fermi level, and states are counted down to −12 eV, or −17 for Th 6d. A shell may have gaps between its marks, so its centre is a mean and needn't be a level. Weight in a distant band can pull a mark far out, and the centre too.", "Densities of states are of both spins, and are converged to about 5%, except beside narrow peaks and in dips. Those at the Fermi level are averaged over about 0.1 eV, so beside a steep edge they take in its tail.", "The rest of the states lies in shells that aren't named, such as most elements' outer s, or in no orbital, as between the atoms. Most metals' empty p shells aren't projected on, so their neighbours' counts and shares take in part of that weight.", "The d shell of Th is wide enough to take in part of the neighbours' states, so its weight in the filled states and at the Fermi level can be too high.", "The f shell of Th is empty in the free atom, so its count is mixed in from other states, and its weight in the filled states and at the Fermi level depends much on the projection.", "These states are calculated without spin–orbit coupling, which would split Th 5f and Th 6d."], "values": {"filled_shells": {"Th 6d": {"electrons_per_atom": 2.8, "centre_eV": -1.5, "lower_mark_eV": -2.6, "upper_mark_eV": -0.4}, "Th 5f": {"electrons_per_atom": 0.5, "centre_eV": -0.79, "lower_mark_eV": -2.0, "upper_mark_eV": -0.1}}, "states_at_the_fermi_level_per_eV_per_atom": 1.16, "mean_states_per_eV_per_atom_in_ranges_from_the_fermi_level": {"−1.5 to 0 eV": 1.24, "−0.3 to 0 eV": 1.19, "0 to 0.3 eV": 1.23, "0 to 1.5 eV": 1.46}, "shares_at_the_fermi_level_percent": {"Th 6d": 56, "Th 5f": 31, "the rest": 13}, "states_at_the_fermi_level_per_eV_per_atom_of_its_element": {"Th 6d": 0.65, "Th 5f": 0.36}}, "structure": {"cell": {"a": 5.04}, "sites": [["Th", "4a", 0, 0, 0]], "relaxed_in": "r²SCAN", "starting_structure": "a measured one from the Crystallography Open Database"}, "ground_state": {"method": "r²SCAN", "program": "our DFT code", "energy_above_hull_meV_per_atom": 0, "magnetic_order": "none"}, "notes_on_the_results": {"notes": ["Within 1.5 eV of the Fermi level the density of states, per eV and atom and averaged over about 0.1 eV, is highest (2.76) at the upper end of that range. Within 1.5 eV of the Fermi level it is lowest (0.66) at −1.15 eV."]}, "run_times": {"this_property": ["Our DFT code, r²SCAN single point with density of states (1 atom, 12×12×12 k-mesh, 22×22×22 k-mesh for the density of states): 4 s on 4 vCPUs (AMD EPYC)."]}}